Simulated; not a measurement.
{"formula": "CrTe", "space_group": "P6_3/mmc", "property": "magnetic moments under pressure", "method": {"name": "r²SCAN, from cells of slightly less and more volume with the shape and atoms relaxed, at 0 K", "program": "dft", "known_error": "In our tests of r²SCAN on three strongly magnetic metals, the net moment's fall with pressure was within 12% of the measured one in two of them, but three times too small in YFe₂, and in 29 crystals whose d ln m/d ln V was 1 or more, another meta-GGA found no magnetic order in half, and typically differed by a factor of two in the rest."}, "notes": ["r²SCAN can give V, Cr or Mn moments that are too large, or that the real metal lacks, and may then make it far too soft. In one test, on ten metals in which a third or more of the atoms were of those elements and had at least 1 μB, three bulk moduli were 24 to 43% below the measured ones, and the rest within 18%.", "The values leave out spin–orbit coupling.", "The remaining notes are on the crystal's structure and ground state.", "r²SCAN can give a metal moments that are too large, or that the real one lacks, and can choose the wrong order.", "r²SCAN's large moments on Cr made several metals' volumes over 5% too large in our tests.", "r²SCAN puts the magnetic metals Cr, Fe and Co too low in energy beside many of their compounds, so this crystal's energy above the hull may be too high."], "caution": "The crystal's structure or ground state is in some doubt; see the notes after the results.", "values": {"log_moment_slope_with_log_volume": 0.27, "hydrostatic_bulk_modulus_GPa": 65.2}, "measured": ["Measured: bulk modulus 45.2 GPa."], "structure": {"cell": {"a": 4.127, "c": 6.439}, "sites": [["Cr", "2a", 0, 0, 0], ["Te", "2c", "1/3", "2/3", 0.25]], "relaxed_in": "r²SCAN", "starting_structure": "a calculated one from the Open Quantum Materials Database"}, "ground_state": {"method": "r²SCAN", "program": "dft", "energy_above_hull_meV_per_atom": 30, "magnetic_order": "ferromagnetic"}, "notes_on_the_results": {"notes": ["With 2% less and more volume (steps of 0.02 in ln V), and the shape and atoms relaxed, in the same magnetic order, the pressure changes by +1.37 and −1.24 GPa, which is a bulk modulus of 65.2 GPa. Each 1% of volume changes a by 0.32% and c by 0.36%.", "The integral of the spin density's size, which is 2.20 μB per atom, changes by −0.54% when squeezed and by +0.54% when stretched, so d ln m/d ln V is 0.27. The net moment doesn't change.", "The remaining notes are on the crystal's structure and ground state.", "The Cr ions lie on a symmetry axis and, by a rough count from the net moment, may have their d level partly filled, and no run started from a Jahn–Teller distortion that alternates from ion to ion. So r²SCAN could have missed a gap that needs such a distortion, or an order of the orbitals or charges."]}, "run_times": {"this_property": ["r²SCAN relaxation in a fixed cell, 5 runs (4 atoms, 2,816 k-points, spin-polarised, 1 step): 17 to 24 s each on 16 vCPUs (Intel Xeon), summing to 96 s."]}}